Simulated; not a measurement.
{"material": "amorphous Ti₀.₇Al₀.₃O₁.₈₅ on Si", "family": "amorphous insulators on silicon, germanium and other cubic channels", "design": {"channel": "Si", "host": "Ti", "guest": "Al", "share": 0.3, "nitrogen": 0}, "what": "one periodic stack of amorphous Ti₀.₇Al₀.₃O₁.₈₅ and Si(001), with two interfaces", "formula": "Al12Ti28O90Si88", "method": "A stack is periodic, with two abrupt interfaces on Si(001), and has no native oxide, interlayer, hydrogen or fixed charge. The insulator has just enough extra anions to take the electrons of the faces' cut bonds. The insulator was melted and quenched between the faces by the learned potential PET-MAD, with every mass set to 25 u, under restraints that keep the channel whole, its back bonds free of anions, the anions apart and the film unpolarised. Then r²SCAN relaxed it for up to about eight steps at one k-point, with the channel's inner planes held, and lined up the two sides by the potentials at their atoms. The insulator's edges are medians over 6 cells of the glass alone, which PET-MAD quenched and r²SCAN relaxed. They are from PBE0 with 1/ε∞ of exact exchange, in one snapshot of PET-MAD's zero-point and 300 K vibrations. The channel's edges are HSE06's at r²SCAN's lattice, with the valence edge raised as spin–orbit coupling raises r²SCAN's. The code is our DFT code, but for the channel's lattice and spin–orbit shift and the glass's ε∞, which are VASP's.", "check_against_measurements": {"summary": "This method failed its check, against internal photoemission from one group on 12 channels and photoemission from seven groups on silicon. Between channels, a change in the insulator's conduction edge over the channel's valence edge was 0.68 eV off (root mean square), where 0.5 was allowed and predicting no change gives 0.70. A change of insulator was 0.69 eV off for electrons, against 0.64, and 0.87 for holes, against 0.92. Without silica, both were about twice as far off as predicting no change. Against internal photoemission, the conduction edges of insulators other than silica lay 0.5 eV too low on silicon, on average, and 0.5 eV too high on germanium. Barriers for holes were 0.7 eV too high on average, and Al₂O₃'s and HfO₂'s on silicon 0.9 to 2.3 eV too high. Nine of the alloy channels weren't compared, SiGe among them. The channel's gap, which the barrier for electrons subtracts, is unchecked, as are the density, the permittivity and the bonds.", "properties": {}}, "caveats": ["The potential feels no long-range field, and it sets where the ions near the interface end up, and so the interface's dipole. Melting eight pairs again in r²SCAN moved their mean barriers by up to 0.7 eV, and the standard errors leave that out.", "A stack has a gap if r²SCAN gives it over 0.3 eV at its one k-point. The others are averaged in, and the mean is unsound if they are the majority.", "By our own rule, a cell is partly crystallised if its cations' strongest Bragg peak is over half a perfect crystal's. Glassy ones have 0.15 to 0.4 of it, and some lie between.", "The hybrid's gaps of these glasses can miss those of real films by about 2 eV either way. Silica's is 9.9 eV against a measured 8.9 (Afanas'ev and Stesmans, 2000)."], "against_photoemission": "This very pair wasn't compared. In the check's TiO₂ on Si, the barrier for holes is 1.13 eV above one group's measured value. This design may miss by another amount.", "this_stack": {"electron_barrier_ev": null, "hole_barrier_ev": null, "r2scan_gap_at_one_k_point_ev": 0.074}, "mean_of_all_stacks": {"electron_barrier_ev": null, "hole_barrier_ev": null, "percent_with_a_gap": 20.0}, "partly_crystallised": false, "strongest_bragg_peak_of_the_cations": 0.242, "mean_atom_of_the_channel_faces": {"bonds_to_insulator_anions": 2.0, "bonds_to_insulator_cations": 0.0, "bonds_along_the_face": 0.0, "share_with_under_four_bonds": 0.0}, "largest_force_left_ev_angstrom": 0.079, "quench_ps": 14.1, "structure_from_learned_potential": {"lattice_angstrom": [[10.88, 0.0, 0.0], [0.0, 10.88, 0.0], [0.0, 0.0, 30.745]], "sites_fractional": [["Si", 0.0229, 0.0294, 0.4412], ["Si", 0.2297, 0.236, 0.4415], ["Si", 0.996, 0.477, 0.4438], ["Si", 0.2723, 0.7818, 0.4422], ["Si", 0.4939, 0.9731, 0.4468], ["Si", 0.7832, 0.2773, 0.4413], ["Si", 0.5189, 0.5247, 0.4444], ["Si", 0.7253, 0.7243, 0.4328], ["Si", 0.1276, 0.3731, 0.3956], ["Si", 0.3848, 0.126, 0.4035], ["Si", 0.1277, 0.8824, 0.3982], ["Si", 0.3746, 0.6286, 0.3999], ["Si", 0.6284, 0.3798, 0.4005], ["Si", 0.8789, 0.1305, 0.3967], ["Si", 0.6206, 0.8744, 0.3947], ["Si", 0.884, 0.619, 0.3983], ["Si", 0.0015, 0.2516, 0.3519], ["Si", 0.2571, 0.0059, 0.3551], ["Si", 0.003, 0.7522, 0.3549], ["Si", 0.2523, 0.5032, 0.3545], ["Si", 0.5035, 0.2514, 0.3565], ["Si", 0.7514, 0.0023, 0.3542], ["Si", 0.4955, 0.7487, 0.3525], ["Si", 0.7522, 0.4997, 0.3539], ["Si", 0.125, 0.125, 0.3096], ["Si", 0.375, 0.375, 0.3096], ["Si", 0.125, 0.625, 0.3096], ["Si", 0.375, 0.875, 0.3096], ["Si", 0.625, 0.125, 0.3096], ["Si", 0.875, 0.375, 0.3096], ["Si", 0.625, 0.625, 0.3096], ["Si", 0.875, 0.875, 0.3096], ["Si", 0.0, 0.0, 0.2654], ["Si", 0.25, 0.25, 0.2654], ["Si", 0.0, 0.5, 0.2654], ["Si", 0.25, 0.75, 0.2654], ["Si", 0.5, 0.0, 0.2654], ["Si", 0.75, 0.25, 0.2654], ["Si", 0.5, 0.5, 0.2654], ["Si", 0.75, 0.75, 0.2654], ["Si", 0.125, 0.375, 0.2212], ["Si", 0.375, 0.125, 0.2212], ["Si", 0.125, 0.875, 0.2212], ["Si", 0.375, 0.625, 0.2212], ["Si", 0.625, 0.375, 0.2212], ["Si", 0.875, 0.125, 0.2212], ["Si", 0.625, 0.875, 0.2212], ["Si", 0.875, 0.625, 0.2212], ["Si", 0.0, 0.25, 0.1769], ["Si", 0.25, 0.0, 0.1769], ["Si", 0.0, 0.75, 0.1769], ["Si", 0.25, 0.5, 0.1769], ["Si", 0.5, 0.25, 0.1769], ["Si", 0.75, 0.0, 0.1769], ["Si", 0.5, 0.75, 0.1769], ["Si", 0.75, 0.5, 0.1769], ["Si", 0.125, 0.125, 0.1327], ["Si", 0.375, 0.375, 0.1327], ["Si", 0.125, 0.625, 0.1327], ["Si", 0.375, 0.875, 0.1327], ["Si", 0.625, 0.125, 0.1327], ["Si", 0.875, 0.375, 0.1327], ["Si", 0.625, 0.625, 0.1327], ["Si", 0.875, 0.875, 0.1327], ["Si", 0.9998, 0.9972, 0.0882], ["Si", 0.2544, 0.248, 0.0861], ["Si", 0.0009, 0.4969, 0.0865], ["Si", 0.2511, 0.7524, 0.0881], ["Si", 0.4992, 0.9956, 0.0868], ["Si", 0.7522, 0.2521, 0.0878], ["Si", 0.5009, 0.4969, 0.0877], ["Si", 0.7526, 0.7511, 0.0869], ["Si", 0.1299, 0.3733, 0.0408], ["Si", 0.3735, 0.1142, 0.04], ["Si", 0.1226, 0.8724, 0.0429], ["Si", 0.38, 0.6286, 0.0449], ["Si", 0.6266, 0.3733, 0.0419], ["Si", 0.8785, 0.1255, 0.0445], ["Si", 0.6251, 0.8725, 0.0413], ["Si", 0.8794, 0.627, 0.0418], ["Si", 0.0285, 0.2184, 0.9985], ["Si", 0.2268, 0.0034, 0.9942], ["Si", 0.0238, 0.7307, 0.9951], ["Si", 0.2362, 0.5293, 0.0004], ["Si", 0.5227, 0.2217, 0.9987], ["Si", 0.7333, 0.0223, 0.0006], ["Si", 0.5233, 0.7226, 0.9961], ["Si", 0.7352, 0.5209, 0.9987], ["O", 0.6618, 0.5386, 0.6667], ["Ti", 0.2412, 0.9787, 0.6826], ["O", 0.5865, 0.1546, 0.6506], ["O", 0.1377, 0.8323, 0.6821], ["Ti", 0.9952, 0.8457, 0.8093], ["O", 0.9896, 0.812, 0.6165], ["O", 0.8205, 0.5811, 0.5977], ["O", 0.0702, 0.479, 0.7276], ["O", 0.2634, 0.3125, 0.4837], ["O", 0.2673, 0.8138, 0.6114], ["O", 0.8332, 0.3014, 0.7822], ["Ti", 0.6065, 0.9196, 0.5549], ["O", 0.0143, 0.7367, 0.8527], ["Ti", 0.4252, 0.7052, 0.8344], ["Ti", 0.1475, 0.7191, 0.6338], ["O", 0.7915, 0.8624, 0.8792], ["Ti", 0.9752, 0.6207, 0.7302], ["Ti", 0.411, 0.7537, 0.5827], ["O", 0.0236, 0.516, 0.9081], ["O", 0.149, 0.9187, 0.8158], ["O", 0.0306, 0.7443, 0.7641], ["Al", 0.8963, 0.901, 0.922], ["Ti", 0.4769, 0.8024, 0.7361], ["Ti", 0.1349, 0.636, 0.5257], ["O", 0.8763, 0.856, 0.7], ["O", 0.3772, 0.0866, 0.7943], ["O", 0.971, 0.7308, 0.5297], ["O", 0.9462, 0.3832, 0.6463], ["O", 0.3085, 0.3307, 0.7922], ["O", 0.5683, 0.0029, 0.4937], ["O", 0.1388, 0.5066, 0.8315], ["O", 0.3335, 0.2539, 0.7167], ["O", 0.888, 0.3782, 0.4565], ["O", 0.5534, 0.4436, 0.7434], ["Ti", 0.2991, 0.9732, 0.8331], ["Al", 0.992, 0.8996, 0.6646], ["O", 0.3478, 0.0902, 0.6483], ["O", 0.4579, 0.4802, 0.4886], ["O", 0.4272, 0.5539, 0.8144], ["O", 0.4707, 0.6263, 0.6128], ["O", 0.0673, 0.0435, 0.6547], ["Ti", 0.516, 0.5204, 0.6903], ["O", 0.7921, 0.3523, 0.8785], ["O", 0.5438, 0.4643, 0.8939], ["O", 0.5565, 0.3061, 0.8196], ["O", 0.2653, 0.9258, 0.9513], ["Ti", 0.345, 0.5105, 0.604], ["O", 0.6271, 0.6277, 0.4536], ["O", 0.821, 0.5705, 0.7471], ["O", 0.6298, 0.1235, 0.9848], ["Ti", 0.4055, 0.3973, 0.9202], ["O", 0.2993, 0.6289, 0.5576], ["O", 0.8316, 0.1511, 0.6451], ["Ti", 0.9118, 0.3919, 0.9187], ["Al", 0.4525, 0.4067, 0.79], ["O", 0.7155, 0.3419, 0.601], ["Al", 0.7368, 0.4186, 0.7555], ["O", 0.6282, 0.6189, 0.9838], ["O", 0.464, 0.2738, 0.9535], ["O", 0.6971, 0.5138, 0.8081], ["O", 0.6422, 0.9588, 0.6872], ["O", 0.8051, 0.0734, 0.7394], ["O", 0.069, 0.5252, 0.4879], ["Ti", 0.7824, 0.4572, 0.6336], ["O", 0.9672, 0.9824, 0.4877], ["O", 0.1146, 0.2059, 0.7933], ["O", 0.0475, 0.2673, 0.8684], ["Ti", 0.9314, 0.1747, 0.7718], ["O", 0.7447, 0.3318, 0.7035], ["O", 0.1357, 0.6323, 0.9834], ["O", 0.7857, 0.8071, 0.4712], ["Ti", 0.5512, 0.1004, 0.7936], ["Ti", 0.0854, 0.4611, 0.6696], ["Al", 0.7009, 0.1844, 0.6103], ["Ti", 0.1157, 0.6169, 0.8749], ["O", 0.3992, 0.8769, 0.8687], ["O", 0.9448, 0.0364, 0.8109], ["O", 0.3812, 0.8775, 0.4567], ["O", 0.2968, 0.3507, 0.8794], ["O", 0.9779, 0.7842, 0.949], ["O", 0.0793, 0.6176, 0.5847], ["O", 0.5857, 0.9445, 0.7722], ["Ti", 0.9914, 0.2011, 0.6605], ["O", 0.6641, 0.0951, 0.5644], ["O", 0.3363, 0.3854, 0.5689], ["O", 0.4068, 0.9105, 0.6946], ["O", 0.5102, 0.793, 0.5367], ["O", 0.7371, 0.2055, 0.4834], ["O", 0.2027, 0.7414, 0.487], ["Ti", 0.329, 0.2601, 0.6618], ["O", 0.436, 0.6595, 0.7084], ["O", 0.4204, 0.4112, 0.6537], ["O", 0.0022, 0.6207, 0.6703], ["O", 0.3801, 0.7944, 0.7864], ["Al", 0.3894, 0.354, 0.5151], ["O", 0.221, 0.5577, 0.646], ["Ti", 0.6534, 0.4071, 0.8541], ["O", 0.9668, 0.2742, 0.955], ["Al", 0.504, 0.0052, 0.6561], ["O", 0.5802, 0.1792, 0.7425], ["O", 0.8053, 0.818, 0.7926], ["O", 0.7655, 0.8667, 0.5581], ["Al", 0.7116, 0.6697, 0.7857], ["O", 0.1282, 0.1297, 0.4534], ["O", 0.5988, 0.7386, 0.8288], ["Al", 0.2614, 0.1876, 0.7642], ["Ti", 0.0621, 0.0991, 0.8565], ["O", 0.3123, 0.4861, 0.9574], ["O", 0.5144, 0.9119, 0.6065], ["O", 0.4615, 0.7618, 0.9507], ["Al", 0.6155, 0.1553, 0.5134], ["O", 0.163, 0.3005, 0.6531], ["O", 0.9966, 0.0071, 0.8968], ["O", 0.8065, 0.4688, 0.9562], ["O", 0.9929, 0.212, 0.7161], ["Al", 0.3412, 0.8166, 0.9199], ["Ti", 0.179, 0.3443, 0.8373], ["Ti", 0.7401, 0.9045, 0.7294], ["O", 0.214, 0.0536, 0.7301], ["O", 0.6418, 0.7435, 0.7386], ["Al", 0.9308, 0.6879, 0.5858], ["O", 0.6446, 0.0538, 0.8409], ["Ti", 0.7, 0.1721, 0.7019], ["Ti", 0.8782, 0.8616, 0.5134], ["O", 0.1292, 0.1148, 0.9823], ["Ti", 0.6925, 0.8916, 0.8363], ["O", 0.4881, 0.2363, 0.5176], ["O", 0.2774, 0.6896, 0.885], ["O", 0.8004, 0.9668, 0.9595], ["O", 0.2334, 0.0859, 0.8665]]}, "structure_after_r2scan": {"lattice_angstrom": [[10.88, 0.0, 0.0], [0.0, 10.88, 0.0], [0.0, 0.0, 30.745]], "sites_fractional": [["Si", 0.0215, 0.0306, 0.4423], ["Si", 0.2258, 0.2363, 0.4431], ["Si", 0.9884, 0.4759, 0.444], ["Si", 0.2704, 0.781, 0.443], ["Si", 0.4888, 0.9716, 0.4476], ["Si", 0.7789, 0.2762, 0.4424], ["Si", 0.5164, 0.5249, 0.4454], ["Si", 0.7213, 0.7223, 0.4335], ["Si", 0.1248, 0.3733, 0.3967], ["Si", 0.3821, 0.1267, 0.4047], ["Si", 0.1255, 0.8824, 0.3993], ["Si", 0.3726, 0.6281, 0.4007], ["Si", 0.6256, 0.3795, 0.4013], ["Si", 0.8763, 0.1302, 0.3979], ["Si", 0.6184, 0.8745, 0.3957], ["Si", 0.8809, 0.6197, 0.3988], ["Si", 1.0, 0.2506, 0.3525], ["Si", 0.256, 0.005, 0.3556], ["Si", 0.0022, 0.7517, 0.3552], ["Si", 0.2507, 0.5022, 0.3548], ["Si", 0.5021, 0.2506, 0.3567], ["Si", 0.7505, 0.0015, 0.3546], ["Si", 0.4943, 0.7481, 0.353], ["Si", 0.7506, 0.4985, 0.3543], ["Si", 0.125, 0.125, 0.3096], ["Si", 0.375, 0.375, 0.3096], ["Si", 0.125, 0.625, 0.3096], ["Si", 0.375, 0.875, 0.3096], ["Si", 0.625, 0.125, 0.3096], ["Si", 0.875, 0.375, 0.3096], ["Si", 0.625, 0.625, 0.3096], ["Si", 0.875, 0.875, 0.3096], ["Si", 0.0, 0.0, 0.2654], ["Si", 0.25, 0.25, 0.2654], ["Si", 0.0, 0.5, 0.2654], ["Si", 0.25, 0.75, 0.2654], ["Si", 0.5, 0.0, 0.2654], ["Si", 0.75, 0.25, 0.2654], ["Si", 0.5, 0.5, 0.2654], ["Si", 0.75, 0.75, 0.2654], ["Si", 0.125, 0.375, 0.2212], ["Si", 0.375, 0.125, 0.2212], ["Si", 0.125, 0.875, 0.2212], ["Si", 0.375, 0.625, 0.2212], ["Si", 0.625, 0.375, 0.2212], ["Si", 0.875, 0.125, 0.2212], ["Si", 0.625, 0.875, 0.2212], ["Si", 0.875, 0.625, 0.2212], ["Si", 0.0, 0.25, 0.1769], ["Si", 0.25, 0.0, 0.1769], ["Si", 0.0, 0.75, 0.1769], ["Si", 0.25, 0.5, 0.1769], ["Si", 0.5, 0.25, 0.1769], ["Si", 0.75, 0.0, 0.1769], ["Si", 0.5, 0.75, 0.1769], ["Si", 0.75, 0.5, 0.1769], ["Si", 0.125, 0.125, 0.1327], ["Si", 0.375, 0.375, 0.1327], ["Si", 0.125, 0.625, 0.1327], ["Si", 0.375, 0.875, 0.1327], ["Si", 0.625, 0.125, 0.1327], ["Si", 0.875, 0.375, 0.1327], ["Si", 0.625, 0.625, 0.1327], ["Si", 0.875, 0.875, 0.1327], ["Si", 0.9989, 0.9978, 0.089], ["Si", 0.2537, 0.2475, 0.0867], ["Si", 0.0008, 0.4966, 0.0873], ["Si", 0.2499, 0.7528, 0.0887], ["Si", 0.4988, 0.9956, 0.0874], ["Si", 0.751, 0.2524, 0.0884], ["Si", 0.5002, 0.4973, 0.0885], ["Si", 0.7513, 0.7514, 0.0875], ["Si", 0.1283, 0.3724, 0.0416], ["Si", 0.3709, 0.1128, 0.041], ["Si", 0.1195, 0.8714, 0.044], ["Si", 0.3783, 0.6286, 0.046], ["Si", 0.6232, 0.3724, 0.0427], ["Si", 0.8762, 0.125, 0.0456], ["Si", 0.6231, 0.872, 0.0418], ["Si", 0.8774, 0.6256, 0.0432], ["Si", 0.026, 0.2176, 0.0008], ["Si", 0.2234, 0.0024, 0.9963], ["Si", 0.0205, 0.7289, 0.9974], ["Si", 0.2343, 0.529, 0.0027], ["Si", 0.5198, 0.2199, 0.001], ["Si", 0.7313, 0.0223, 0.0024], ["Si", 0.5199, 0.7223, 0.9977], ["Si", 0.7311, 0.5209, 0.0015], ["O", 0.6528, 0.536, 0.67], ["Ti", 0.2303, 0.9752, 0.6836], ["O", 0.5774, 0.1529, 0.6529], ["O", 0.1268, 0.8298, 0.6842], ["Ti", 0.9827, 0.8411, 0.8121], ["O", 0.98, 0.8112, 0.6186], ["O", 0.811, 0.5839, 0.5997], ["O", 0.0609, 0.4783, 0.73], ["O", 0.2578, 0.3137, 0.4855], ["O", 0.2609, 0.8204, 0.6164], ["O", 0.8241, 0.2996, 0.7855], ["Ti", 0.5984, 0.9212, 0.5561], ["O", 0.005, 0.7305, 0.8545], ["Ti", 0.4154, 0.7032, 0.8363], ["Ti", 0.1402, 0.719, 0.6343], ["O", 0.7844, 0.8604, 0.8809], ["Ti", 0.9661, 0.6187, 0.7327], ["Ti", 0.4034, 0.7574, 0.5857], ["O", 0.0192, 0.5113, 0.9103], ["O", 0.1363, 0.9208, 0.8201], ["O", 0.0232, 0.7419, 0.7671], ["Al", 0.8901, 0.896, 0.9242], ["Ti", 0.4671, 0.8001, 0.7377], ["Ti", 0.1218, 0.6389, 0.5257], ["O", 0.8675, 0.8574, 0.7028], ["O", 0.3681, 0.0829, 0.7958], ["O", 0.9642, 0.7347, 0.5314], ["O", 0.9323, 0.3839, 0.6491], ["O", 0.3011, 0.3244, 0.7951], ["O", 0.5612, 0.0033, 0.4954], ["O", 0.131, 0.5018, 0.8332], ["O", 0.318, 0.2545, 0.7182], ["O", 0.8827, 0.3772, 0.4588], ["O", 0.5428, 0.4408, 0.7462], ["Ti", 0.2898, 0.9717, 0.8355], ["Al", 0.9823, 0.8981, 0.6665], ["O", 0.3387, 0.0903, 0.651], ["O", 0.4545, 0.4819, 0.49], ["O", 0.4169, 0.5508, 0.8171], ["O", 0.463, 0.6303, 0.6164], ["O", 0.0574, 0.0424, 0.657], ["Ti", 0.506, 0.5164, 0.6927], ["O", 0.7843, 0.3481, 0.8806], ["O", 0.5363, 0.4583, 0.8956], ["O", 0.5483, 0.301, 0.8213], ["O", 0.2604, 0.9246, 0.9531], ["Ti", 0.3372, 0.5151, 0.6053], ["O", 0.6251, 0.6266, 0.456], ["O", 0.8106, 0.5689, 0.7498], ["O", 0.6283, 0.1243, 0.9866], ["Ti", 0.3982, 0.3919, 0.9225], ["O", 0.2893, 0.6371, 0.5623], ["O", 0.8206, 0.1516, 0.647], ["Ti", 0.9036, 0.3893, 0.9215], ["Al", 0.4433, 0.4034, 0.7928], ["O", 0.7023, 0.3435, 0.6038], ["Al", 0.7278, 0.4169, 0.7585], ["O", 0.626, 0.6197, 0.9857], ["O", 0.4572, 0.2694, 0.9554], ["O", 0.6866, 0.5119, 0.8106], ["O", 0.6301, 0.9562, 0.6899], ["O", 0.791, 0.0723, 0.7424], ["O", 0.0569, 0.5269, 0.4892], ["Ti", 0.7725, 0.4596, 0.6349], ["O", 0.9628, 0.9826, 0.4889], ["O", 0.106, 0.2007, 0.7943], ["O", 0.0391, 0.2591, 0.8691], ["Ti", 0.9224, 0.173, 0.7741], ["O", 0.7338, 0.3299, 0.7071], ["O", 0.1338, 0.6316, 0.9855], ["O", 0.78, 0.8046, 0.473], ["Ti", 0.5417, 0.0989, 0.7958], ["Ti", 0.0735, 0.4627, 0.6714], ["Al", 0.6901, 0.1853, 0.612], ["Ti", 0.1091, 0.6112, 0.8766], ["O", 0.3902, 0.875, 0.8705], ["O", 0.9321, 0.0337, 0.8126], ["O", 0.3772, 0.8767, 0.4598], ["O", 0.2849, 0.3463, 0.8823], ["O", 0.9711, 0.7796, 0.9511], ["O", 0.0689, 0.6176, 0.5866], ["O", 0.5783, 0.9425, 0.7753], ["Ti", 0.9815, 0.2013, 0.6619], ["O", 0.655, 0.0968, 0.5662], ["O", 0.3311, 0.3912, 0.5698], ["O", 0.3976, 0.9081, 0.6962], ["O", 0.5022, 0.7936, 0.5396], ["O", 0.7307, 0.206, 0.4849], ["O", 0.1996, 0.7372, 0.4879], ["Ti", 0.3157, 0.2609, 0.663], ["O", 0.426, 0.6554, 0.7116], ["O", 0.4087, 0.411, 0.6562], ["O", 0.9909, 0.6206, 0.6732], ["O", 0.3708, 0.7919, 0.7881], ["Al", 0.3846, 0.3566, 0.5157], ["O", 0.2112, 0.5582, 0.6481], ["Ti", 0.6458, 0.4018, 0.8562], ["O", 0.9613, 0.2719, 0.9568], ["Al", 0.4932, 0.0048, 0.6578], ["O", 0.5677, 0.1762, 0.7441], ["O", 0.7961, 0.8141, 0.7952], ["O", 0.7576, 0.8691, 0.56], ["Al", 0.7025, 0.6672, 0.7878], ["O", 0.126, 0.1296, 0.4567], ["O", 0.5888, 0.7366, 0.8314], ["Al", 0.2523, 0.1835, 0.7657], ["Ti", 0.055, 0.0907, 0.8573], ["O", 0.3105, 0.4865, 0.9589], ["O", 0.506, 0.9147, 0.6083], ["O", 0.4567, 0.7591, 0.952], ["Al", 0.6081, 0.1562, 0.5144], ["O", 0.15, 0.2992, 0.654], ["O", 0.9925, 0.9977, 0.8977], ["O", 0.801, 0.4685, 0.9581], ["O", 0.9804, 0.2087, 0.718], ["Al", 0.3347, 0.8139, 0.9221], ["Ti", 0.1707, 0.3386, 0.8395], ["Ti", 0.7297, 0.9036, 0.7315], ["O", 0.2056, 0.048, 0.7318], ["O", 0.6319, 0.7424, 0.7412], ["Al", 0.9217, 0.6898, 0.5866], ["O", 0.6331, 0.0512, 0.8438], ["Ti", 0.6895, 0.1712, 0.704], ["Ti", 0.8698, 0.8654, 0.5143], ["O", 0.1263, 0.1145, 0.9842], ["Ti", 0.6825, 0.8902, 0.8387], ["O", 0.4819, 0.2382, 0.5209], ["O", 0.2689, 0.6882, 0.8864], ["O", 0.7979, 0.9688, 0.9606], ["O", 0.2283, 0.0869, 0.8684]]}, "definitions": "The barrier for holes is the channel's valence edge less the insulator's, and that for electrons is the insulator's conduction edge less the channel's. By our own rule, the glass's valence edge passes over one filled level for every 20 anions, which in oxides usually puts it 0.2 to 0.7 eV under the highest, and with nitrogen can put it further. Its conduction edge passes over up to as many empty levels that are spread over fewer than ten atoms.", "notes_on_the_results": {"why_null": "Most of this design's stacks have no gap, so charge can cross their interfaces and pin the line-up. The mean barriers are left null, as are those of each stack with no gap."}, "run_times": ["r²SCAN and HSE06 on the channel's crystal in our DFT code (8 atoms): 26 s on 16 vCPUs (Intel Xeon).", "melt, quench and vibrations of the glass with PET-MAD, 6 runs (114 atoms): 1,011 to 3,259 s each on 4 vCPUs (AMD EPYC, Intel Xeon).", "r²SCAN relaxation of the glass in our DFT code, 6 runs (114 atoms): 155 to 1,145 s each on 16 vCPUs (AMD EPYC, Intel Xeon).", "levels of the glass in our DFT code, once with HSE06 and twice with dielectric-dependent PBE0, 6 runs (114 atoms): 428 to 789 s each on 16 vCPUs (AMD EPYC, Intel Xeon).", "melt and quench of the insulator on the channel with PET-MAD, 10 runs (218 atoms): 627 to 1,210 s each on 16 vCPUs (AMD EPYC, Intel Xeon).", "r²SCAN relaxation of the stack in our DFT code, 10 runs (218 atoms): 109 to 394 s each on 16 vCPUs (AMD EPYC, Intel Xeon)."]}